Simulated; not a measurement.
{"series": "dissociative adsorption, as the site changes (reaction: SbH₃(g) → SbH₂* + H*; crystal: Si; face: (001)-2×1 with rebonded SB steps; cover of the other sites: none)", "what_changes": "the site", "about": "These values are gathered from the members' own records, and the series may have further members that aren't given here. A pair of members is compared in the methods that have both. The methods disagree on it if two put it in opposite orders, each by more than any stated margin, and it's otherwise too close to tell if one is within that margin. Signs are counted likewise. A percentage is null where the mean size is within the margin. Agreement between methods doesn't show that they're right.", "quantities": [{"quantity": "the reaction energy, in eV", "methods_and_checks": ["Plane-wave PAW DFT on slabs in the DFT code, with no zero-point terms. A learned potential proposed the structures, r²SCAN+rVV10 converged them, and any other method is a single point on those. This sort of step missed our check against measurements. Against 3 measured activation energies of hydrides' and HCl's sticking on Si(001) and Ge(001), with zero-point terms added and the lowest of our mechanisms for each, r²SCAN+rVV10 was off by 0.33 eV on average (98% of their mean size), and too low in each. On the same structures the error was 0.26 eV (77%) in HSE06-D3(BJ), 0.21 eV (62%) in rev-vdW-DF2, 0.19 eV (57%) in RPBE. An apparent activation energy of sticking is only a rough measure of the saddle's energy from the gas. RPBE has no dispersion term, so can put a state that dispersion binds, as it does a large adsorbed molecule, far too high. The methods' agreement is therefore also counted without it."], "members": [{"member": "at the two atoms of the upper terrace's last dimer (bare Si and bare Si)", "note": "Its own record lists a doubt.", "r²SCAN+rVV10": -2.52, "HSE06-D3(BJ)": -2.67, "rev-vdW-DF2": -2.3, "RPBE": -1.95}, {"member": "at two neighbouring rebonded atoms at a step's foot (bare Si and bare Si)", "note": "Its own record lists a doubt.", "r²SCAN+rVV10": -2.82, "HSE06-D3(BJ)": -2.93, "rev-vdW-DF2": -2.52, "RPBE": -2.09}], "agreement": {"margin": 0.03, "all methods but RPBE": {"on_each_member's_sign": {"agree": 2, "disagree": 0}, "on_each_pair's_order": {"agree": 1, "disagree": 0}}, "all methods": {"on_each_member's_sign": {"agree": 2, "disagree": 0}, "on_each_pair's_order": {"agree": 1, "disagree": 0}}, "HSE06-D3(BJ) against r²SCAN+rVV10": {"on_each_member's_sign": {"agree": 2, "disagree": 0}, "on_each_pair's_order": {"agree": 1, "disagree": 0}, "mean_difference": -0.13, "mean_absolute_difference_as_percent_of_the_mean_size": 4.9, "mean_absolute_difference_in_changes_between_members_as_percent_of_their_mean_size": 13.3}, "rev-vdW-DF2 against r²SCAN+rVV10": {"on_each_member's_sign": {"agree": 2, "disagree": 0}, "on_each_pair's_order": {"agree": 1, "disagree": 0}, "mean_difference": 0.26, "mean_absolute_difference_as_percent_of_the_mean_size": 9.7, "mean_absolute_difference_in_changes_between_members_as_percent_of_their_mean_size": 26.7}, "RPBE against r²SCAN+rVV10": {"on_each_member's_sign": {"agree": 2, "disagree": 0}, "on_each_pair's_order": {"agree": 1, "disagree": 0}, "mean_difference": 0.65, "mean_absolute_difference_as_percent_of_the_mean_size": 24.3, "mean_absolute_difference_in_changes_between_members_as_percent_of_their_mean_size": 53.3}}}]}